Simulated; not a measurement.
{"formula": "PrGdV2O8", "space_group": "I-4m2", "property": "magnetic ground state among collinear orders", "method": {"name": "r²SCAN", "program": "our DFT code", "known_error": "On compounds whose moments are Gd's in our tests, it told rightly whether a magnet has a net moment or is an antiferromagnet in 74 of 88, and gave a net moment to 14 of the 68 antiferromagnets. Its competing phases and elements may have used any of our builds. Put on one zero, their energies agreed within 0.13 meV per atom in nine of ten, but about one magnetic run in fifty ended in another state."}, "notes": ["The moments are spins alone, and a site's is that within a sphere whose radius is about 0.4 of its atom's shortest bond.", "Pr is calculated as trivalent, with its 4f electrons held in the core, so their moment and levels are left out. Its PAW file is pslibrary's, regenerated with an added f projector that was set by agreement with VASP.", "Pr's filled 4f level can really lie above the anions' bands, and narrow the gap greatly.", "The gap in r²SCAN is usually too narrow, unless a real 4f level lies inside it."], "caution": "Some of these results are doubtful; see the notes after them.", "values": {"magnetic_order_without_the_4f_moments_of_Pr": "ferromagnetic", "kind_of_order_is_decided_in_this_method": false, "net_moment_without_the_4f_moments_of_Pr_μB_per_formula_unit": 7.0, "magnetisation_without_the_4f_moments_of_Pr_T": 0.48, "site_moments_without_the_4f_moments_of_Pr_μB": {"Gd": 6.89}, "list_of_orders": [{"order": "spins opposed in half of the Gd–Gd pairs at 6.09 Å, all at 6.41 Å and all at 7.32 Å", "energy_meV_per_magnetic_atom": 0.0}, {"order": "parallel spins", "energy_meV_per_magnetic_atom": 0}, {"order": "spins opposed in half of the Gd–Gd pairs at 6.09 Å, all at 6.41 Å and half at 7.32 Å", "energy_meV_per_magnetic_atom": 0.0}, {"order": "spins opposed in half of the Gd–Gd pairs at 6.09 Å, none at 6.41 Å and all at 7.32 Å", "energy_meV_per_magnetic_atom": 0.0}, {"order": "spins opposed in all of the Gd–Gd pairs at 6.09 Å, none at 6.41 Å and none at 7.32 Å", "energy_meV_per_magnetic_atom": 0.1}]}, "structure": {"cell": {"a": 7.319, "c": 6.407}, "sites": [["Pr", "2a", 0, 0, 0], ["Gd", "2c", 0, 0.5, 0.25], ["V", "2b", 0, 0, 0.5], ["V", "2d", 0, 0.5, 0.75], ["O", "8i", 0.1829, 0, 0.6666], ["O", "8i", 0.3225, 0, 0.0772]], "relaxed_in": "r²SCAN", "starting_structure": "a guess, made by putting other elements into another crystal's structure, and relaxing or resizing it with learned potentials"}, "ground_state": {"method": "r²SCAN", "program": "our DFT code", "energy_above_hull_meV_per_atom": 6}, "notes_on_the_results": {"notes": ["By their coarse meshes of k-points, the list's energies can be several meV off.", "The magnetic order is undecided, since the lowest states are too close to rank with confidence. One of them has opposed spins and no net moment, and the values are for another.", "This is the lowest state found from five collinear starts. The list's distances and energies, per Gd, are from rougher runs with fewer k-points, on the structure relaxed from parallel spins. With the full k-points, and relaxed only where that promised a gain, the best other state lies within 0.1 meV per Gd of it."]}}